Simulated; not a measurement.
{"formula": "Ba4TbSbO8", "space_group": "Cmmm", "property": "effective masses", "method": {"name": "r²SCAN without spin–orbit coupling or phonons, as the bare bands' conductivity masses, averaged over each edge's carriers at 300 K", "program": "Our DFT code and BoltzTraP2 26.3.1"}, "notes": ["A carrier's mass is the harmonic mean over directions.", "The distance to the next band is the least at one k-point, among the states within 0.1 eV of the edge.", "Real 4f levels, which are left out, can lie within the gap, and then take the place of a band edge.", "Coordinates of k are in the reciprocal axes of the conventional cell.", "The remaining notes are on the crystal's structure and ground state.", "Tb is calculated as trivalent, with its 4f electrons held in the core, so their moment and levels are left out. Its PAW file is pslibrary's, regenerated with an added f projector that was set by agreement with VASP.", "Tb's filled 4f level can really lie above the anions' bands, and narrow the gap greatly.", "The gap in r²SCAN is usually too narrow, unless a real 4f level lies inside it.", "The ground state's values with spin–orbit coupling are our DFT code's without it, plus the changes that VASP finds in r²SCAN, since our DFT code can't add it with our PAW files that hold 4f electrons in the core."], "caution": "Some of these results are doubtful; see the notes after them.", "structure": {"cell": {"a": 5.946, "b": 13.528, "c": 5.977}, "sites": [["Ba", "4i", 0, 0.3529, 0], ["Ba", "4j", 0, 0.1484, 0.5], ["Tb", "2a", 0, 0, 0], ["Sb", "2c", 0.5, 0, 0.5], ["O", "4i", 0, 0.1671, 0], ["O", "4j", 0, 0.3495, 0.5], ["O", "8o", 0.2621, 0, 0.268]], "relaxed_in": "r²SCAN", "starting_structure": "a guess, made by putting other elements into another crystal's structure, and relaxing or resizing it with learned potentials"}, "values": {"electron_mass_mₑ": 0.57, "electron_masses_by_direction_mₑ": {"along a": 0.5, "along c": 0.5, "along b": 0.8}, "electron_density_of_states_mass_mₑ": 0.58, "effective_density_of_conduction_states_at_300_K_per_cm3": 1.1e+19, "conduction_bottom_at": "zone-boundary point k = (0, 1, 0)", "distance_to_the_next_conduction_band_eV": 0.71, "hole_mass_mₑ": 6.1, "hole_masses_by_direction_mₑ": {"along b": 2.7, "along a": 15, "along c": 21}, "hole_density_of_states_mass_mₑ": 6.4, "effective_density_of_valence_states_at_300_K_per_cm3": 4e+20, "valence_top_at": "zone-boundary point k = (0, 0, 0.5)", "distance_to_the_next_valence_band_eV": 0.25}, "ground_state": {"method": "r²SCAN", "program": "our DFT code", "energy_above_hull_meV_per_atom": 0, "magnetic_order_without_4f_moments": "none"}, "notes_on_the_results": {"on_the_method": {"known_error": "We have no test on bands as narrow as its holes', whose masses depend strongly on the functional, and whose real carriers often hop as small polarons."}}, "run_times": {"this_property": ["Our DFT code, r²SCAN single point with band energies, 2 runs (14 atoms, 36 k-points): 12 s (bands at 17 k-points) and 21 s (bands at 42 k-points) on 4 vCPUs (Intel Xeon).", "Our DFT code, r²SCAN single point with band energies, 4 runs (14 atoms, 36 k-points): from 5 s (bands at 171 k-points) to 22 s (bands at 320 k-points) on 16 vCPUs, summing to 55 s.", "BoltzTraP2, band interpolation and Boltzmann transport (14 atoms, 5 bands, 400 irreducible k-points): 10 s on 4 vCPUs (Intel Xeon).", "Together these used 18 vCPU-minutes."]}}